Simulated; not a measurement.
{"formula": "Ca2B2O5", "space_group": "P2_12_12_1", "property": "dielectric response", "method": {"name": "r²SCAN perturbation theory, at 0 K", "program": "dft", "known_error": "In our tests against measurements, in r²SCAN, electronic permittivities of main-group and closed-shell compounds were typically 4% too high (65 crystals), and static ones under 20 were 4% off (85, mostly measured at room temperature)."}, "notes": ["The indices and the reflectance, at normal incidence, hold well below the gap and above the vibrations, and the polarisability is by Clausius and Mossotti's relation. A single permittivity is a mean over directions, and the single index and the reflectance follow from the mean electronic permittivity. The principal indices are listed lowest first, and the birefringence is their spread.", "Tensors have x along a and y in the plane of a and b, and a Born tensor is that of the atom at its site's listed position, with a row for each direction of the field. An element's sites are numbered in the structure's order.", "The listed frequencies are harmonic, at Γ and transverse, with each degenerate set given once. Stability away from Γ wasn't calculated.", "The static permittivity is for a cell that keeps its shape, so it leaves out any part from a piezoelectric strain.", "The remaining notes are on the crystal's structure and ground state.", "The gap in r²SCAN is typically 20 to 30% too narrow, by our tests."], "structure": {"cell": {"a": 3.545, "b": 6.342, "c": 19.217}, "sites": [["Ca", "4a", 0.2045, 0.1988, 0.2893], ["Ca", "4a", 0.2027, 0.058, 0.5619], ["B", "4a", 0.1439, 0.4984, 0.5825], ["B", "4a", 0.1845, 0.2841, 0.8437], ["O", "4a", 0.0019, 0.2019, 0.9039], ["O", "4a", 0.1879, 0.5154, 0.3523], ["O", "4a", 0.2007, 0.4422, 0.5153], ["O", "4a", 0.2072, 0.3596, 0.635], ["O", "4a", 0.2094, 0.1745, 0.7832]], "relaxed_in": "r²SCAN", "starting_structure": "a measured one from the Crystallography Open Database"}, "values": {"static_permittivity": 7.4, "electronic_permittivity": 2.77, "ionic_permittivity": 4.63, "refractive_index": 1.66, "principal_refractive_indices": [1.623, 1.679, 1.689], "birefringence": 0.066, "reflectance_below_the_gap": 0.062, "electronic_polarisability_Å3_per_formula_unit": 9.56, "static_permittivity_tensor": [[6.77, 0, 0], [0, 7.98, 0], [0, 0, 7.43]], "electronic_permittivity_tensor": [[2.64, 0, 0], [0, 2.82, 0], [0, 0, 2.85]], "born_charges_e": [{"site": "Ca1", "mean": 2.41, "tensor": [[2.45, -0.02, -0.03], [-0.05, 2.38, 0.01], [0, -0.12, 2.4]]}, {"site": "Ca2", "mean": 2.35, "tensor": [[2.37, 0.05, 0.07], [0.04, 2.3, -0.15], [0.01, -0.09, 2.39]]}, {"site": "B1", "mean": 2.08, "tensor": [[0.92, -0.71, -0.08], [-0.7, 2.52, 0.04], [-0.22, 0.24, 2.81]]}, {"site": "B2", "mean": 2.03, "tensor": [[1.15, 0.64, -0.52], [0.72, 2.5, 0.13], [-0.47, 0.44, 2.43]]}, {"site": "O1", "mean": -1.7, "tensor": [[-1.13, -0.59, 0.49], [-0.62, -2.29, 0.55], [0.52, 0.49, -1.67]]}, {"site": "O2", "mean": -1.81, "tensor": [[-1.5, -0.37, 0.03], [-0.38, -2.41, 0.09], [0, 0.2, -1.53]]}, {"site": "O3", "mean": -1.8, "tensor": [[-1.46, 0.1, 0.15], [0.12, -1.39, -0.18], [0.18, -0.23, -2.56]]}, {"site": "O4", "mean": -1.79, "tensor": [[-1.45, 0.19, -0.16], [0.17, -1.85, 0.39], [-0.11, 0.34, -2.08]]}, {"site": "O5", "mean": -1.77, "tensor": [[-1.36, 0.02, 0.09], [-0.02, -1.77, -0.31], [0.1, -0.32, -2.18]]}], "infrared_active_frequencies_cm-1": [52, 73, 92, 109, 109, 115, 136, 143, 143, 149, 160, 165, 172, 179, 179, 182, 218, 218, 221, 234, 242, 245, 254, 255, 258, 261, 267, 279, 280, 287, 290, 291, 294, 297, 300, 304, 312, 318, 334, 345, 374, 376, 447, 453, 457, 473, 485, 490, 620, 622, 632, 668, 672, 673, 721, 721, 722, 729, 729, 730, 825, 827, 828, 1007, 1008, 1009, 1161, 1179, 1180, 1285, 1287, 1291, 1360, 1369, 1380, 1412, 1448, 1471], "permittivity_that_each_adds": [0.03, 0.03, 0.04, 0.0, 0.0, 0.08, 0.01, 0.03, 0.04, 0.07, 0.01, 0.07, 0.15, 0.14, 0.09, 0.11, 0.23, 0.12, 0.0, 0.07, 0.02, 0.03, 0.1, 0.0, 0.07, 0.0, 0.05, 0.17, 0.89, 0.07, 0.37, 0.01, 0.24, 0.09, 0.29, 0.04, 0.0, 0.2, 0.0, 0.01, 0.01, 0.0, 0.01, 0.0, 0.0, 0.0, 0.0, 0.0, 0.03, 0.02, 0.02, 0.0, 0.0, 0.01, 0.0, 0.0, 0.05, 0.0, 0.0, 0.02, 0.0, 0.0, 0.0, 0.0, 0.0, 0.0, 0.06, 0.04, 0.13, 0.01, 0.0, 0.0, 0.13, 0.06, 0.0, 0.0, 0.0, 0.0], "other_optical_frequencies_cm-1": [60, 70, 128, 153, 158, 187, 206, 213, 240, 266, 276, 291, 297, 302, 331, 451, 478, 625, 668, 721, 728, 824, 1007, 1173, 1290, 1346, 1432], "highest_polar_longitudinal_frequency_cm-1": 1481}, "ground_state": {"method": "r²SCAN", "program": "dft", "energy_above_hull_meV_per_atom": 0, "magnetic_order": "none"}, "notes_on_the_results": {"notes": ["Of the 4.63 that the ions add to the mean permittivity, 0.89 comes from the vibration at 280 cm⁻¹ (kinetic energy 49% Ca and 45% O). The lowest vibration that adds 0.1 or more is at 172 cm⁻¹ (59% Ca and 36% O), and adds 0.15. The polar vibrations' mean frequency, weighted by what each adds and taken over inverse squares, is 240 cm⁻¹. That leaves out those under 92 cm⁻¹, which together add only 0.06.", "The lowest optical vibration's kinetic energy is 47% O and 44% Ca, and the highest one's 70% B and 29% O."]}, "run_times": {"this_property": ["r²SCAN DFPT Γ-point phonons, permittivity and Born charges with their ground state (36 atoms, 24 k-points, further k-points of its own for the field's response): 2.2 min on 16 vCPUs (AMD EPYC)."]}}